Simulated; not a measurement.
{"formula": "PbTiF6", "space_group": "R-3m", "property": "relaxed structure and formation energy", "method": {"name": "r²SCAN", "program": "dft", "known_error": "On oxides and halides in our tests, it missed measured formation enthalpies by 0.07 eV per atom and volumes by 1% on average. Its competing phases and elements may have used any of our builds. Put on one zero, their energies agreed within 0.13 meV per atom in nine of ten, but about one magnetic run in fifty ended in another state."}, "notes": ["A learned potential took the relaxation's first steps, and DFT finished it. No distortion of lower symmetry was looked for, except any that an order of spins or orbitals brings, so the crystal may be unstable against one.", "The values with spin–orbit coupling rest on a further run, with no atom moved. All the others leave it out. In our tests on four compounds of Pb, formation energies lay 0.12 eV per atom below measured enthalpies on average without the coupling, and 0.03 below with it.", "The hull is built from a list of measured and predicted phases of these elements, in the same method. Most of those were relaxed by a learned potential and then loosely by DFT, which in a few left the potential's cell as it was.", "In our tests the cohesive energies of 22 transition metals missed by 0.4 eV per atom on average, and a compound carries its elements' errors in proportion.", "Without spin–orbit coupling, which lowers free atoms of Tl, Pb, Bi and Po, the cohesive energy is too high.", "The formation energy is relative to fcc Pb, ω-Ti (lower in r²SCAN than its usual form) and F₂ molecules.", "The gap of a halide in r²SCAN is typically 25 to 35% too narrow, by our tests."], "structure": {"cell": {"a": 7.214, "c": 7.045}, "sites": [["Pb", "3a", 0, 0, 0], ["Ti", "3b", 0, 0, 0.5], ["F", "18h", 0.1191, 0.8809, 0.6605]], "relaxed_in": "r²SCAN", "before_relaxation": {"source": "a guess, made by putting other elements into another crystal's structure, and relaxing or resizing it with learned potentials", "space_group": "R-3m", "cell": {"a": 7.214, "c": 7.043}, "sites": [["Pb", "3a", 0, 0, 0], ["Ti", "3b", 0, 0, 0.5], ["F", "18h", 0.1191, 0.8809, 0.6608]]}}, "values": {"formation_energy_eV_per_atom": -3.284, "energy_above_hull_meV_per_atom": 0, "cohesive_energy_eV_per_atom": 4.88, "band_gap_eV": 4.81, "gap_is_direct": false, "least_direct_gap_eV": 4.88, "density_g_per_cm3": 5.79, "volume_Å3_per_atom": 13.23, "magnetic_order": "none", "formation_energy_with_spin_orbit_eV_per_atom": -3.232, "band_gap_with_spin_orbit_eV": 4.72, "least_direct_gap_with_spin_orbit_eV": 4.8, "dimensions_of_bonding": 3, "is_polar": false, "nearest_neighbours_Å": {"Ti–F": 1.87, "Pb–F": 2.68}, "neighbours": {"Pb": "12 F (6 at 2.68 and 6 at 2.82 Å)", "Ti": "6 F at 1.87 Å [TiF₆ octahedron]", "F": "1 Ti at 1.87 Å and 2 Pb at 2.68 and 2.82 Å"}, "shortest_distances_of_other_pairs_Å": {"Pb–Ti": 3.52}, "lowest_mixture_of_other_formulas": [{"formula": "Pb2TiF8", "space_group": "C2/m", "share_of_atoms": 0.688, "formation_energy_eV_per_atom": -3.096, "structure_is_from": "Alexandria"}, {"formula": "TiF4", "space_group": "Pnma", "share_of_atoms": 0.312, "formation_energy_eV_per_atom": -3.623, "structure_is_from": "the Materials Project"}], "energy_above_that_mixture_meV_per_atom": -24}, "notes_on_the_results": {"notes": ["Through its 12 F, Pb shares faces with 2 Ti, edges with 6 Pb, and corners with 6 Ti. Through its 6 F, Ti shares faces with 2 Pb, and corners with 6 Pb.", "Another structure of this formula, one from OQMD in space group Fm-3m, lies 19 meV per atom above the crystal.", "The relaxed crystal is itself among the listed phases, one built by analogy with a form of BaTiF₆.", "No moments survive from a start with parallel spins.", "The band gap is indirect, from the zone-boundary point k = (0, 1, 0.5) to the zone-boundary point k = (0.5, 0, 0.5). The least direct gap lies at the zone-boundary point k = (0, 1, 0.5). Here k is in the reciprocal axes of the conventional cell."]}, "run_times": {"relaxation_and_ground_state": ["The learned potential PET-MAD, first guess at the structure, which DFT may not use (8 atoms): 9 s on 4 vCPUs (AMD EPYC).", "r²SCAN single point, 2 runs (8 atoms): 6 s (4×4×4 k-mesh) and 7 s (100 k-points, spin-polarised) on 4 vCPUs (Intel Xeon).", "r²SCAN relaxation, 2 runs (8 atoms): 10 s (325 k-points, 2 steps) and 11 s (100 k-points, 6 steps) on 4 vCPUs (Intel Xeon).", "r²SCAN single point with band energies, 3 runs (8 atoms, 100 k-points): from 7 s (bands at 22 k-points) to 10 s (bands at 84 k-points) on 4 vCPUs (Intel Xeon), summing to 25 s.", "r²SCAN+SOC single point with band energies (8 atoms, 4×4×4 k-mesh, bands at 9 k-points): 11 s on 4 vCPUs (Intel Xeon).", "Together these used 5.3 vCPU-minutes."]}}